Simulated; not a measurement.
{"formula": "Ca2BiF", "space_group": "P4/nmm", "property": "effective masses", "method": {"name": "r²SCAN without spin–orbit coupling or phonons, as the bare bands' conductivity masses, averaged over each edge's carriers at 300 K", "program": "The DFT code and BoltzTraP2 26.3.1", "known_error": "Without spin–orbit coupling, masses in compounds of Tl, Pb, Bi, Po or At can be far off, and in our tests on two lead chalcogenides were about four times the measured ones or more."}, "notes": ["A carrier's mass is the harmonic mean over directions.", "The distance to the next band is the least at one k-point, among the states within 0.1 eV of the edge.", "Spin–orbit coupling on its heavy atoms can change the masses markedly.", "Spin–orbit coupling splits a degenerate valence top, and can make the holes' density-of-states mass lighter.", "Values are capped at 50 mₑ. A heavier mass is only rough, and the interpolation's noise can make it far too light.", "The remaining notes are on the crystal's structure and ground state.", "The ground state's two gaps alone don't show whether spin–orbit coupling has inverted the bands.", "Without spin–orbit coupling, the gap in r²SCAN of a compound of Pb, Bi or Po can be far wider than the real one, as it is in PbTe and Bi₂Te₃.", "With spin–orbit coupling a gap in r²SCAN is usually too narrow, unless the bands are inverted, so it needn't be nearer the real one than the gap without."], "caution": "Some of these results are doubtful; see the notes after them.", "structure": {"origin_choice": 2, "cell": {"a": 4.678, "c": 8.857}, "sites": [["Ca", "2a", 0.75, 0.25, 0], ["Ca", "2c", 0.25, 0.25, 0.3498], ["Bi", "2c", 0.25, 0.25, 0.7162], ["F", "2c", 0.25, 0.25, 0.0825]], "relaxed_in": "r²SCAN", "starting_structure": "a calculated one from the Alexandria database"}, "values": {"electron_mass_mₑ": 0.94, "electron_masses_by_direction_mₑ": {"in the ab plane": 0.62, "along c": "over 50"}, "electron_density_of_states_mass_mₑ": 2.0, "effective_density_of_conduction_states_at_300_K_per_cm3": 6.9e+19, "conduction_bottom_at": "Γ", "distance_to_the_next_conduction_band_eV": 0.18, "hole_mass_mₑ": 0.36, "hole_masses_by_direction_mₑ": {"in the ab plane": 0.27, "along c": 1.2}, "hole_density_of_states_mass_mₑ": 0.9, "effective_density_of_valence_states_at_300_K_per_cm3": 2.2e+19, "valence_top_at": "Z", "distance_to_the_next_valence_band_eV": 0.0}, "ground_state": {"method": "r²SCAN", "program": "dft", "energy_above_hull_meV_per_atom": 63, "magnetic_order": "none"}, "notes_on_the_results": {"notes": ["The conduction band comes within 0.02 eV of its bottom at Z too.", "Electrons, whose edge lies at Γ: 0.62 mₑ in the ab plane and 3500 along c, with a harmonic mean of 0.94. Their band comes within 0.02 eV of that edge at Z, where the gap counts as direct. Their density-of-states mass, with all bands and valleys, is 1.97 mₑ. At the edge's own wavevector, the next band lies 0.18 eV higher. Among the states within 0.1 eV of the edge, that vertical distance is no smaller.", "Two bands meet at the valence top, to within 5 meV.", "HSE06 puts a band edge in another valley, so the masses may differ from these.", "The remaining notes are on the crystal's structure and ground state.", "Another structure of this formula, one from Alexandria in space group P2_1/c, lies 49 meV per atom below the crystal."]}, "run_times": {"this_property": ["r²SCAN single point with band energies, 2 runs (8 atoms, 75 k-points): 10 s (bands at 40 k-points) and 10 s (bands at 103 k-points) on 4 vCPUs (AMD EPYC).", "r²SCAN single point with band energies, 4 runs (8 atoms, 75 k-points): from 6 s to 13 s (both of those: bands at 320 k-points) on 16 vCPUs (AMD EPYC), summing to 37 s.", "BoltzTraP2, band interpolation and Boltzmann transport (8 atoms, 6 bands, 569 irreducible k-points): 20 s on 4 vCPUs (AMD EPYC).", "Together these used 13 vCPU-minutes."]}}